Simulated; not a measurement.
{"formula": "HfFeGa5", "space_group": "P4/mmm", "property": "magnetic ordering temperature, exchange couplings and magnons", "method": {"name": "r²SCAN linear response, with a classical Monte Carlo", "program": "The DFT code and UppASD 6.0.2"}, "notes": ["The spins are turned slightly, with all the electrons free to relax, and the energy is mapped on E = −Σ J e·e over pairs of unit vectors, so a positive J favours parallel spins.", "The Curie–Weiss temperature is much rougher than an ordering temperature, and can have the wrong sign where couplings compete.", "A coupling's neighbours are the number of such pairs that an atom of its first site has, on average.", "The values leave out spin–orbit coupling.", "The remaining notes are on the crystal's structure and ground state.", "r²SCAN puts the magnetic metals Cr, Fe and Co too low in energy beside many of their compounds, so one that has been made can seem unstable, most of all where that element is among its competing phases.", "r²SCAN can give a metal moments that are too large, or that the real one lacks, and can choose the wrong order."], "caution": "Some of these results are doubtful; see the notes after them.", "values": {"neel_temperature_K": 534, "mean_field_temperature_K": 709, "curie_weiss_temperature_K": -488, "model_keeps_the_order": true, "magnon_bandwidth_meV": 278, "fastest_magnon_speed_km_per_s": 130, "slowest_magnon_speed_km_per_s": 100, "mean_spins_with_what_they_induce_μB": {"Fe": 1.41}, "chief_couplings": [{"pair": "Fe–Fe", "distance_Å": 4.1, "neighbours": 4, "spins": "opposed", "J_meV": -34.8}, {"pair": "Fe–Fe", "distance_Å": 5.79, "neighbours": 4, "spins": "parallel", "J_meV": 1.0}, {"pair": "Fe–Fe", "distance_Å": 8.19, "neighbours": 4, "spins": "parallel", "J_meV": 3.6}, {"pair": "Fe–Fe", "distance_Å": 8.82, "neighbours": 8, "spins": "opposed", "J_meV": -2.4}, {"pair": "Fe–Fe", "distance_Å": 9.16, "neighbours": 8, "spins": "opposed", "J_meV": 1.3}]}, "structure": {"cell": {"a": 4.097, "c": 6.656}, "sites": [["Hf", "1a", 0, 0, 0], ["Fe", "1b", 0, 0, 0.5], ["Ga", "1c", 0.5, 0.5, 0], ["Ga", "4i", 0, 0.5, 0.3032]], "relaxed_in": "r²SCAN", "starting_structure": "a calculated one from the Alexandria database"}, "ground_state": {"method": "r²SCAN", "program": "dft", "energy_above_hull_meV_per_atom": 13, "magnetic_order": "antiferromagnetic"}, "notes_on_the_results": {"notes": ["In this calculation it is a metal.", "All of one atom's couplings add up to: Fe +183 meV. In such a sum each counts as positive where it favours this order. The model fades them out between 12 and 24 Å, and each sum is of the faded ones, though the chief couplings are given whole. In the model, parallel spins lie 155 meV per spin above this order, with the structure held.", "In the model this order is stable against every small turn, so no spiral, canting or other order lies lower.", "The magnons are from linear spin-wave theory without anisotropy. The higher magnons would be broadened by the electrons' spin flips.", "The response is on a k-mesh of 432 points, with a smearing of 0.1 eV.", "A metal's distant couplings converge slowly. In our test on 142 metals of up to 16 atoms, by the force theorem, a k-mesh 1.5 times as fine, with the couplings faded out by 36 Å, changed the mean-field temperature by a median 1%. It changed those stiffnesses and magnon speeds that we would give as values by a median 3%, and one in ten by over 14%, and it reversed the order's stability against small turns in 9 of the metals."]}, "run_times": {"this_property": ["r²SCAN single point (14 atoms, 75 k-points, spin-polarised, light settings): 15 s on 4 vCPUs (AMD EPYC).", "r²SCAN single point with exchange couplings (14 atoms, 432 k-points, spin-polarised): 10 min on 8 vCPUs (Intel Xeon).", "UppASD, classical Heisenberg Monte Carlo temperature scan with the model's ground state and spin waves (2 spins and 514 couplings per cell, supercells of some thousands of spins): 4.4 min on 2 vCPUs (AMD EPYC).", "Together these used 89 vCPU-minutes."]}}